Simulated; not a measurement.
{"formula": "Ti3Ni4Sb4", "space_group": "I-42m", "property": "dielectric response", "method": {"name": "r²SCAN perturbation theory, at 0 K", "program": "dft"}, "notes": ["In our tests on crystals that have gaps under 1.5 eV and no Pb or Bi, the electronic permittivity was up to 40% off.", "The indices and the reflectance, at normal incidence, hold well below the gap and above the vibrations, and the polarisability is by Clausius and Mossotti's relation. A single permittivity is a mean over directions, and the single index and the reflectance follow from the mean electronic permittivity. The principal indices are listed lowest first, and the birefringence is their spread.", "Tensors have x along a and y in the plane of a and b, and a Born tensor is that of the atom at its site's listed position, with a row for each direction of the field. An element's sites are numbered in the structure's order.", "The listed frequencies are harmonic, at Γ and transverse, with each degenerate set given once. Stability away from Γ wasn't calculated.", "The static permittivity is for a cell that keeps its shape, so it leaves out any part from a piezoelectric strain.", "The values leave out spin–orbit coupling."], "caution": "Some of these results are doubtful; see the notes after them.", "values": {"static_permittivity": 25.1, "electronic_permittivity": 20.0, "ionic_permittivity": 5.13, "refractive_index": 4.47, "principal_refractive_indices": [4.442, 4.481, 4.481], "birefringence": 0.04, "reflectance_below_the_gap": 0.402, "electronic_polarisability_Å3_per_formula_unit": 41.4, "static_permittivity_tensor": [[25.3, 0, 0], [0, 25.3, 0], [0, 0, 24.8]], "electronic_permittivity_tensor": [[20.1, 0, 0], [0, 20.1, 0], [0, 0, 19.7]], "born_charges_e": [{"site": "Ti1", "mean": 2.74, "tensor": [[2.91, 0, 0], [0, 2.91, 0], [0, 0, 2.39]]}, {"site": "Ti2", "mean": 2.58, "tensor": [[2.55, 0.54, 0], [-0.54, 2.55, 0], [0, 0, 2.64]]}, {"site": "Ni", "mean": -3.45, "tensor": [[-3.47, 0.37, -0.14], [0.37, -3.47, -0.14], [-0.59, -0.59, -3.43]]}, {"site": "Sb1", "mean": 1.34, "tensor": [[1.53, 0, 0], [0, 1.2, 0], [0, 0, 1.29]]}, {"site": "Sb2", "mean": 1.62, "tensor": [[1.57, -0.08, 0], [-0.08, 1.57, 0], [0, 0, 1.73]]}], "infrared_active_frequencies_cm-1": [111, 129, 131, 131, 200, 203, 212, 236, 240, 255, 262, 275, 276, 282], "permittivity_that_each_adds": [0.08, 0.05, 0.0, 0.01, 0.1, 0.23, 0.25, 0.03, 0.34, 0.9, 2.16, 0.5, 0.2, 0.29], "other_optical_frequencies_cm-1": [118, 149, 204, 237, 237, 252, 253], "highest_polar_longitudinal_frequency_cm-1": 296}, "structure": {"cell": {"a": 5.878, "c": 11.621}, "sites": [["Ti", "2a", 0, 0, 0], ["Ti", "4d", 0, 0.5, 0.25], ["Ni", "8i", 0.236, 0.236, 0.1295], ["Sb", "4c", 0, 0.5, 0], ["Sb", "4e", 0, 0, 0.2641]], "relaxed_in": "r²SCAN", "starting_structure": "a calculated one from the Open Quantum Materials Database"}, "ground_state": {"method": "r²SCAN", "program": "dft", "energy_above_hull_meV_per_atom": 0, "magnetic_order": "none"}, "notes_on_the_results": {"notes": ["The k-mesh may be coarse for the vibrations. It wasn't refined further, since a small error in their forces would change the static permittivity by under 4%.", "The least direct gap is only 1.00 eV in r²SCAN, whose gaps are usually too narrow, so the electronic permittivity and the figures that grow with it may be too large. In our tests r²SCAN's ε∞ was 7% above measurement in GaAs, but 29% in Cu₂O, whose band edge has d states.", "Of the 5.13 that the ions add to the mean permittivity, 2.16 comes from the vibration at 262 cm⁻¹ (kinetic energy 63% Ti and 31% Ni), 0.90 from that at 255 cm⁻¹ (51% Ti, 38% Ni and 10% Sb) and 0.50 from that at 275 cm⁻¹ (65% Ti, 19% Ni and 16% Sb). The lowest vibration that adds 0.1 or more is at 200 cm⁻¹ (62% Ni and 34% Ti), and adds 0.10. The polar vibrations' mean frequency, weighted by what each adds and taken over inverse squares, is 249 cm⁻¹. That leaves out those under 129 cm⁻¹, which together add only 0.08.", "The lowest optical vibration's kinetic energy is 86% Sb, and the highest one's 67% Ti, 19% Sb and 14% Ni.", "The remaining notes are on the crystal's structure and ground state.", "Without spin–orbit coupling, a narrow gap in r²SCAN of a compound of Sb, Te, Hg or Tl can be too wide as well as too narrow."], "on_the_method": {"known_error": "In our tests against measurements, in r²SCAN, electronic permittivities over 5, in transition metals' compounds, were typically 16% too high (12 crystals), and static ones from 20 to 40 were 16% off (20, mostly measured at room temperature)."}}, "run_times": {"this_property": ["r²SCAN DFPT Γ-point phonons, permittivity and Born charges with their ground state (11 atoms, 147 k-points, further k-points of its own for the field's response): 2.4 min on 16 vCPUs (Intel Xeon)."]}}